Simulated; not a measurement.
{"series": "Capture at the levels of C_O–F_O in monoclinic HfO₂", "what_changes": "the charge", "about": "These values are gathered from the members' own records, and the series may have further members that aren't given here. A pair of members is compared in the methods that have both. The methods disagree on it if two put it in opposite orders, each by more than any stated margin, and it's otherwise too close to tell if one is within that margin. Signs are counted likewise. A percentage is null where the mean size is within the margin. Agreement between methods doesn't show that they're right.", "quantities": [{"quantity": "the level above the valence band, in eV", "methods_and_checks": ["DFT, in supercells of 120 to 224 sites, with the screened hybrid HSE06, r²SCAN with 1/ε∞ of exact exchange (DD-r²SCAN), the middle-range hybrid HISS and plain r²SCAN. Each has its own band edges and its own curves, along the line between the two charges' minima. A small v is a vacancy. HSE06's levels passed their lab check, missing 55 measured ones, mostly in Si, Ge and GaN, by 0.13 eV on average (10% of the gap), while HISS's and r²SCAN's failed it. HSE06's differences within a host missed by 0.14 eV, nearly their own mean size, its only three in oxides were about 0.4 eV too shallow, and no gate oxide or silicon nitride was checked."], "members": [{"member": "(+3/+2)", "note": "It lies on site 2 of O's 2 kinds (3 Hf at a mean 2.08 Å in the crystal) and site 2 of O's 2 kinds (3 Hf at a mean 2.08 Å in the crystal). +3 is never the stable charge. Its own record has further notes. In C_O–F_O(+3), C has left its site.", "HSE06": 2.45, "DD-r²SCAN": 2.94, "HISS": 3.04, "r²SCAN": 1.7}, {"member": "(+1/0)", "note": "It lies on site 1 of O's 2 kinds (4 Hf at a mean 2.20 Å in the crystal) and site 2 of O's 2 kinds (3 Hf at a mean 2.08 Å in the crystal). +1 is never the stable charge. 0 is never the stable charge. Its own record has further notes.", "HSE06": 2.8, "DD-r²SCAN": 3.06, "HISS": 3.29, "r²SCAN": 1.84}, {"member": "(0/-1)", "note": "It lies on site 1 of O's 2 kinds (4 Hf at a mean 2.20 Å in the crystal) and site 2 of O's 2 kinds (3 Hf at a mean 2.08 Å in the crystal). 0 is never the stable charge.", "HSE06": 2.56, "DD-r²SCAN": 3.09, "HISS": 3.23, "r²SCAN": 1.85}], "agreement": {"margin": 0.03, "all methods": {"on_each_member's_sign": {"disagree": 0}, "on_each_pair's_order": {"disagree": 0}}, "DD-r²SCAN against HSE06": {"on_each_member's_sign": {"disagree": 0}, "on_each_pair's_order": {"disagree": 0}, "mean_difference": 0.427, "mean_absolute_difference_as_percent_of_the_mean_size": 16.4, "mean_absolute_difference_in_changes_between_members_as_percent_of_their_mean_size": 77.1}, "HISS against HSE06": {"on_each_member's_sign": {"disagree": 0}, "on_each_pair's_order": {"disagree": 0}, "mean_difference": 0.583, "mean_absolute_difference_as_percent_of_the_mean_size": 22.4, "mean_absolute_difference_in_changes_between_members_as_percent_of_their_mean_size": 51.4}, "r²SCAN against HSE06": {"on_each_member's_sign": {"disagree": 0}, "on_each_pair's_order": {"disagree": 0}, "mean_difference": -0.807, "mean_absolute_difference_as_percent_of_the_mean_size": 31.0, "mean_absolute_difference_in_changes_between_members_as_percent_of_their_mean_size": 71.4}}}, {"quantity": "the mean of the two charges' relaxation energies, in eV", "methods_and_checks": ["DFT, in supercells of 120 to 224 sites, with the screened hybrid HSE06, r²SCAN with 1/ε∞ of exact exchange (DD-r²SCAN), the middle-range hybrid HISS and plain r²SCAN. Each has its own band edges and its own curves, along the line between the two charges' minima. A small v is a vacancy. These missed their lab check: 20 in HSE06, mostly in GaN, were too large by 0.17 eV on average (53% of their mean), as an offset and not a factor, though changes within a host were good to 28%."], "members": [{"member": "(+3/+2)", "note": "It lies on site 2 of O's 2 kinds (3 Hf at a mean 2.08 Å in the crystal) and site 2 of O's 2 kinds (3 Hf at a mean 2.08 Å in the crystal). +3 is never the stable charge. Its own record has further notes. In C_O–F_O(+3), C has left its site.", "DD-r²SCAN": 1.18, "HISS": 1.23}, {"member": "(+1/0)", "note": "It lies on site 1 of O's 2 kinds (4 Hf at a mean 2.20 Å in the crystal) and site 2 of O's 2 kinds (3 Hf at a mean 2.08 Å in the crystal). +1 is never the stable charge. 0 is never the stable charge. Its own record has further notes. HSE06's, DD-r²SCAN's, HISS's and r²SCAN's rest on an extended curve.", "HSE06": 2.75, "DD-r²SCAN": 2.87, "HISS": 2.97, "r²SCAN": 2.53}, {"member": "(0/-1)", "note": "It lies on site 1 of O's 2 kinds (4 Hf at a mean 2.20 Å in the crystal) and site 2 of O's 2 kinds (3 Hf at a mean 2.08 Å in the crystal). 0 is never the stable charge.", "HSE06": 0.99, "DD-r²SCAN": 1.02, "HISS": 1.06, "r²SCAN": 0.93}]}, {"quantity": "the classical barrier to capturing an electron, in eV, where the level is in the gap and the curves give one under 2.5", "methods_and_checks": ["DFT, in supercells of 120 to 224 sites, with the screened hybrid HSE06, r²SCAN with 1/ε∞ of exact exchange (DD-r²SCAN), the middle-range hybrid HISS and plain r²SCAN. Each has its own band edges and its own curves, along the line between the two charges' minima. A small v is a vacancy. These missed their lab check: half of 16 in HSE06 were 0.12 to 2.3 eV where the measured activation energy is under 0.09, so a high one doesn't show that the real capture is slow."], "members": [{"member": "(+3/+2)", "note": "It lies on site 2 of O's 2 kinds (3 Hf at a mean 2.08 Å in the crystal) and site 2 of O's 2 kinds (3 Hf at a mean 2.08 Å in the crystal). +3 is never the stable charge. Its own record has further notes. In C_O–F_O(+3), C has left its site. HSE06's, DD-r²SCAN's and HISS's rest on an extended curve."}, {"member": "(+1/0)", "note": "It lies on site 1 of O's 2 kinds (4 Hf at a mean 2.20 Å in the crystal) and site 2 of O's 2 kinds (3 Hf at a mean 2.08 Å in the crystal). +1 is never the stable charge. 0 is never the stable charge. Its own record has further notes. HSE06's, DD-r²SCAN's, HISS's and r²SCAN's rest on an extended curve.", "HSE06": 0.05, "DD-r²SCAN": 0.0, "HISS": 0.04, "r²SCAN": 0.05}, {"member": "(0/-1)", "note": "It lies on site 1 of O's 2 kinds (4 Hf at a mean 2.20 Å in the crystal) and site 2 of O's 2 kinds (3 Hf at a mean 2.08 Å in the crystal). 0 is never the stable charge."}]}, {"quantity": "the classical barrier to capturing a hole, in eV, where the level is in the gap and the curves give one under 2.5", "methods_and_checks": ["DFT, in supercells of 120 to 224 sites, with the screened hybrid HSE06, r²SCAN with 1/ε∞ of exact exchange (DD-r²SCAN), the middle-range hybrid HISS and plain r²SCAN. Each has its own band edges and its own curves, along the line between the two charges' minima. A small v is a vacancy. These missed their lab check: half of 16 in HSE06 were 0.12 to 2.3 eV where the measured activation energy is under 0.09, so a high one doesn't show that the real capture is slow."], "members": [{"member": "(+3/+2)", "note": "It lies on site 2 of O's 2 kinds (3 Hf at a mean 2.08 Å in the crystal) and site 2 of O's 2 kinds (3 Hf at a mean 2.08 Å in the crystal). +3 is never the stable charge. Its own record has further notes. In C_O–F_O(+3), C has left its site.", "r²SCAN": 0.08}, {"member": "(+1/0)", "note": "It lies on site 1 of O's 2 kinds (4 Hf at a mean 2.20 Å in the crystal) and site 2 of O's 2 kinds (3 Hf at a mean 2.08 Å in the crystal). +1 is never the stable charge. 0 is never the stable charge. Its own record has further notes.", "r²SCAN": 0.01}, {"member": "(0/-1)", "note": "It lies on site 1 of O's 2 kinds (4 Hf at a mean 2.20 Å in the crystal) and site 2 of O's 2 kinds (3 Hf at a mean 2.08 Å in the crystal). 0 is never the stable charge. HSE06's, DD-r²SCAN's, HISS's and r²SCAN's rest on an extended curve."}]}]}